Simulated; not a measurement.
{"formula": "TiSe", "space_group": "Pnma", "property": "pair of antisites", "of": {"defect": "Se and Ti on each other's sites", "charge": 0}, "method": {"name": "r²SCAN supercell, relaxed in a fixed cell", "program": "dft", "known_error": "It wasn't checked against measurement; in seven tests a larger cell changed it by up to 0.34 eV, and may change it by more where the two atoms aren't neighbours or leave their sites."}, "notes": ["Those differ slightly, which adds to the error of any difference between the runs, and can by itself fail a check.", "The remaining notes are on the crystal's structure and ground state.", "A real form can lie above another if it is made at high pressure or temperature. DFT can also misrank two forms, as r²SCAN puts rutile above anatase, and hcp Co above bcc."], "caution": "The crystal's structure or ground state is in some doubt; see the notes after the results.", "values": {"energy_to_exchange_two_nearby_atoms_eV": null}, "structure": {"cell": {"a": 6.464, "b": 3.492, "c": 6.232}, "sites": [["Ti", "4c", 0.0057, 0.25, 0.192], ["Se", "4c", 0.217, 0.25, 0.5832]], "relaxed_in": "r²SCAN", "starting_structure": "a measured one from the Crystallography Open Database"}, "ground_state": {"method": "r²SCAN", "program": "dft", "energy_above_hull_meV_per_atom": 13, "magnetic_order": "antiferromagnetic"}, "notes_on_the_results": {"notes": ["Its energy isn't settled. It changes the moments of atoms over 5.0 Å away by up to 0.9 μB, so the supercell has left the crystal's magnetic state. In a supercell of 48 atoms that repeats every 9.6 Å, the calculation gave 6.68 eV for the exchange of Se–Ti (2.79 Å). The cell's net moment changed by 0.31 μB. A lone swap's energy in this crystal may be very different, so nothing here counts as a value. A learned potential (PET-OMat) gave DFT its first guess.", "The remaining notes are on the crystal's structure and ground state.", "The crystal lies 13 meV per atom above another structure of this formula, one built by analogy with a form of TiS, in space group P-6m2.", "DFT often gives a metal weak moments that the real one lacks, so this one's may not be real."]}, "run_times": {"this_property": ["The learned potential PET-OMat, relaxations of a supercell with an antisite pair (48 atoms, 4 defect positions): 32 s on 16 vCPUs (AMD EPYC).", "r²SCAN relaxation in a fixed cell, with its SCF unconverged, 5 runs (48 atoms, 24 k-points, spin-polarised): from 15 min to 2.2 h (14 steps) on 16 vCPUs (AMD EPYC), summing to 5.3 h.", "r²SCAN relaxation in a fixed cell, 4 runs (48 atoms, 24 k-points, spin-polarised): from 90 min (5 steps) to 4.7 h (19 steps) on 32 vCPUs (AMD EPYC), summing to 14 h.", "r²SCAN single point, with its SCF unconverged (48 atoms, 24 k-points, spin-polarised): 18 min on 16 vCPUs (AMD EPYC).", "r²SCAN single point (48 atoms, 24 k-points, spin-polarised): 29 min on 32 vCPUs (AMD EPYC).", "r²SCAN relaxation in a fixed cell, unfinished (48 atoms, 24 k-points, spin-polarised): 5.0 h on 32 vCPUs (AMD EPYC).", "r²SCAN single point, 5 runs (spin-polarised): from 43 s (8 atoms, 1,050 k-points) to 2.6 min (48 atoms, 24 k-points) on 16 vCPUs (AMD EPYC), summing to 10 min.", "r²SCAN single point (8 atoms, 144 k-points, spin-polarised): 21 s on 4 vCPUs (AMD EPYC).", "r²SCAN single point, 2 runs (48 atoms, 175 k-points, spin-polarised): 7.2 to 8.6 min each on 32 vCPUs (AMD EPYC).", "Together these used 729 vCPU-hours.", "Its runs, timed or not, include those on the perfect crystal."]}}